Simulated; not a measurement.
{"formula": "Ba2Ag3AuSb4", "space_group": "P-4m2", "property": "Bader charges", "method": {"name": "r²SCAN+rVV10, with Bader's analysis of the density", "program": "our DFT code", "known_error": "In our tests on over 100 crystals, our DFT code's and VASP's mean charges of an element differed by 0.01 e in the median, and by about 0.3 e at most, in perchlorates, where our DFT code's match a calculation with all the electrons."}, "notes": ["Sites are numbered by element in the order of the structure's list, and are given only where an element's atoms differ by 0.05 e or more.", "A Bader charge is not an oxidation state: in a salt it's usually smaller, and in an alloy it also counts how the atoms share the space.", "Our own script averages the atoms' charges, and gives any maximum of the density on a bond between two like atoms of a non-metal or metalloid to those atoms.", "Electrons between the atoms, as in an electride, count as an atom's unless the density has a maximum there.", "The values leave out spin–orbit coupling."], "structure": {"cell": {"a": 4.845, "c": 11.359}, "sites": [["Ba", "2g", 0, 0.5, 0.2411], ["Ag", "1a", 0, 0, 0], ["Ag", "2g", 0, 0.5, 0.6318], ["Au", "1b", 0.5, 0.5, 0], ["Sb", "1c", 0.5, 0.5, 0.5], ["Sb", "1d", 0, 0, 0.5], ["Sb", "2g", 0, 0.5, 0.8713]], "relaxed_in": "r²SCAN+rVV10", "starting_structure": "a calculated one from the Alexandria database"}, "values": {"mean_charges_e": {"Ba": 1.33, "Ag": -0.25, "Au": -0.64, "Sb": -0.32}, "charges_of_unlike_sites_e": {"Ag1": -0.13, "Ag2": -0.31, "Sb1": -0.28, "Sb2": -0.28, "Sb3": -0.35}, "mean_basin_volumes_Å3": {"Ba": 27.5, "Ag": 22.3, "Au": 26.0, "Sb": 29.7}}, "ground_state": {"method": "r²SCAN+rVV10", "program": "our DFT code", "energy_above_hull_meV_per_atom": 24, "magnetic_order": "none"}, "run_times": {"this_property": ["Our DFT code, r²SCAN+rVV10 single point with Bader charges (10 atoms, 300 k-points): 49 s on 4 vCPUs (AMD EPYC)."]}}